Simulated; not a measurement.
{"formula": "Ca4TiN4", "space_group": "P-1", "property": "quasiparticle band gap", "method": {"name": "G₀W₀ from r²SCAN, without phonons or spin–orbit coupling", "program": "dft", "known_error": "In our tests on nine chalcogenides, nitrides and silicides of early transition metals, G₀W₀ from r²SCAN missed the measured gap by 0.15 eV on average, and was usually too wide."}, "notes": ["The DFT code gives the quasiparticle levels, and our own scripts extrapolate them in plane waves and k-points and interpolate them onto a denser mesh of k-points.", "Coordinates of k are in the reciprocal axes of the conventional cell."], "structure": {"cell": {"a": 5.972, "b": 6.009, "c": 8.957, "alpha": 71.69, "beta": 79.55, "gamma": 67.97}, "sites": [["Ca", "2i", 0.2287, 0.4204, 0.3231], ["Ca", "2i", 0.2358, 0.9543, 0.1063], ["Ca", "2i", 0.2611, 0.7703, 0.5189], ["Ca", "2i", 0.2706, 0.5191, 0.9274], ["Ti", "2i", 0.284, 0.1523, 0.7435], ["N", "2i", 0.0294, 0.2916, 0.8898], ["N", "2i", 0.1186, 0.1674, 0.5718], ["N", "2i", 0.482, 0.3649, 0.696], ["N", "2i", 0.487, 0.824, 0.8639]], "relaxed_in": "r²SCAN", "starting_structure": "a measured one from the Crystallography Open Database"}, "values": {"band_gap_eV": 2.61, "gap_type": "indirect", "valence_top_at": "zone-boundary point k = (0.5, 0.5, 0)", "conduction_bottom_at": "Γ", "least_direct_gap_eV": 2.75, "least_direct_gap_at": "Γ", "numerical_error_eV": 0.07, "quasiparticle_weight_at_valence_top": 0.74, "quasiparticle_weight_at_conduction_bottom": 0.79, "gap_between_the_same_states_in_r²SCAN_eV": 1.94, "gap_between_the_same_states_with_bare_exchange_eV": 8.7}, "ground_state": {"method": "r²SCAN", "program": "dft", "energy_above_hull_meV_per_atom": 0, "band_gap_eV": 1.94, "magnetic_order": "none"}, "notes_on_the_results": {"notes": ["On 24 k-points, with the screening and the empty bands cut off at 100 eV, G₀W₀'s gap is an unconverged 2.25 eV. Extrapolating the mesh, from 12 and 24 points, changes that by 0.00 eV. Extrapolating the basis, by runs with harder PAW files and cutoffs of up to 260 eV on a coarser mesh, and by a remainder that is fitted to higher cutoffs in small cells, changes it by +0.37 eV. The numerical error is about ±0.07 eV, mostly from the basis."]}, "run_times": {"this_property": ["G₀W₀@r²SCAN quasiparticle energies with their ground state, 4 runs (18 atoms): from 24 s (4 k-points, 713 bands, 100 eV screening cutoff) to 97 s (4 k-points, 1,430 bands, 165 eV screening cutoff) on 4 vCPUs (Intel Xeon), summing to 3.9 min.", "G₀W₀@r²SCAN quasiparticle energies with their ground state, 2 runs (18 atoms): 47 s (24 k-points, 713 bands, 100 eV screening cutoff) and 94 s (4 k-points, 2,758 bands, 260 eV screening cutoff) on 16 vCPUs (Intel Xeon).", "r²SCAN single point with band energies (18 atoms, 32 k-points, bands at 11 k-points): 19 s on 4 vCPUs (Intel Xeon).", "Together these used 55 vCPU-minutes."]}}